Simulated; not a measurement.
{"material": "amorphous SiO₂/largely crystalline HfO₂ with an oxide layer of 50% Gd and 50% Ge", "family": "dipole layers between amorphous silica and largely crystalline hafnia", "design": {"dopant": "Ge", "codopant": "Gd", "share": 50}, "added_cations_1e14_per_cm2": {"Gd": 3.63, "Ge": 3.63}, "method": "Learned potentials made this structure. NEP89 quenched the two films, and PET-MAD relaxed them, and then, with every mass set to 25 u, melted the middle of the stack at 5000 K, held it at 3200 K for 4.5 ps, cooled it to 1400 K in 9 ps and then to 100 K, and relaxed it. r²SCAN in VASP at 420 eV (PAW, Γ point, dipole correction) then relaxed it for up to 12 steps, towards 0.12 eV/Å. Atoms tagged 0 stayed where the potentials put them, and those tagged 2 moved as one body. A threshold shift is the vacuum step of a blank, which is the same stack with a layer of HfO₂, less this stack's. The learned potential is poor for open 4f shells, so it melted Y in place of Gd, and only the DFT relaxation tells the two apart. There Gd is trivalent, with its 4f electrons held in the core, so their levels are left out of the gap. Our DFT code has no PAW file of Eu, Gd or Yb with 4f in the core, so VASP calculated these cells. The undoped ones are our DFT code's.", "check_against_measurements": "This method missed its check: for six elements, differences between mean shifts were 0.32 V off, where 0.25 was allowed and predicting no change gives 0.44. That supports a large change's direction, and not its size. The other quantities are unchecked. Measured with Gd alone, in other stacks: about −0.35 V from a cap of unknown dose, though +0.11 V without the gate's silicon overlayer (Caraveo-Frescas et al., Applied Physics Letters, 2012). No measured shift was compared for Ge.", "limits": "There is no silicon channel, gate metal or fixed charge, and the layer was put at the interface by hand. The potentials have no explicit long-range electrostatics. PET-MAD's energies favour large dipoles more than r²SCAN's do, so it probably exaggerates differences between layers. The slab's free faces can set its gap. The melt's height is fixed by an assumed volume for each oxide, which the added thickness mostly repeats.", "note": "This is one small glass. Its step scatters from glass to glass by 0.6 to 1.2 V, depending on the layer, so only the mean of many is a prediction. A state's shares are of its weight inside VASP's PAW spheres, and another division would give other shares.", "zero_of_the_shifts": "The blank only adds HfO₂ to HfO₂, which should shift nothing, yet its vacuum step lies 0.26 ± 0.05 V from that of the stack with no layer, for an unknown cause. So the zero of these shifts is unsure by about that much, and those from the blank were mostly more negative than the measured ones.", "threshold_shift_of_all_cells_V": {"mean": -0.28, "standard_error": 0.069, "cells": 125, "mean_from_the_stack_with_no_layer": -0.024}, "r2SCAN": {"vacuum_step_hafnia_less_silica_eV": -0.95, "slab_gap_eV": 3.735, "highest_filled_state_shares": {"O": 0.92, "Si": 0.0, "Hf": 0.08, "Ge": 0.0, "Gd": 0.0}, "lowest_empty_state_shares": {"O": 0.31, "Si": 0.01, "Hf": 0.42, "Ge": 0.21, "Gd": 0.05}, "threshold_shift_V": -0.327, "largest_force_left_eV_per_angstrom": 0.142, "dopants": {"Gd": {"effective_coordination_number": 4.68, "oxygen_bond_angstrom": 2.253, "share_of_its_oxygens_on_Si": 0.65, "share_of_its_oxygens_on_Hf": 0.41}, "Ge": {"effective_coordination_number": 4.19, "oxygen_bond_angstrom": 1.786, "share_of_its_oxygens_on_Si": 0.33, "share_of_its_oxygens_on_Hf": 0.53}}, "Si_O_Si_bridges": 40, "oxygens_on_one_Si": 16, "O_O_bonds": 0}, "structure_from_the_learned_potentials": {"cell_angstrom": [10.5, 10.5, 29.0], "elements": "O O O O O O Si O Si Si Si O O O O O Si Si Si O O O O O O Si Si Si O O O Si O O O O Si O O O O Si O O O O Si Si O O Si Si O O Si O O O O O Si Si Si Si O O O Si O O O Si O O Hf O O Hf Hf Hf O O O Hf O O O O Hf O O O Hf O O Hf O O O O Hf O Hf O O Hf O O O O O O Hf Hf Hf O Hf Hf O O O Hf Hf O Hf O O O Hf O Hf O O O O O O O O Hf Hf O O Hf O Ge O O O O O Gd O O Ge O O Ge O Ge O Gd O O Gd Gd", "tags": "0100011001001011101011011001110111101000011011110111000011000001101010102222111211211221221221212221112212222111221111111222111212112121212222111111111111111111111111", "positions_angstrom": [[2.609, 7.785, 8.095], [5.503, 6.332, 14.431], [5.663, 5.964, 8.312], [4.306, 8.141, 6.146], [8.296, 1.01, 5.983], [9.578, 8.046, 10.191], [9.506, 9.254, 11.243], [8.242, 5.737, 7.307], [5.286, 4.387, 8.245], [9.18, 6.45, 10.264], [10.488, 8.053, 6.26], [6.395, 3.799, 7.236], [6.032, 10.368, 12.639], [2.153, 3.563, 5.526], [3.47, 8.786, 11.048], [1.278, 9.618, 9.535], [6.588, 2.574, 10.334], [8.825, 5.439, 5.82], [1.291, 8.139, 8.969], [3.838, 4.085, 7.583], [5.506, 1.314, 10.215], [5.685, 3.758, 9.678], [0.274, 1.742, 5.816], [8.015, 2.145, 9.615], [5.744, 7.833, 11.867], [6.728, 1.001, 6.313], [0.624, 3.317, 6.061], [4.126, 7.691, 11.977], [7.704, 6.58, 9.635], [9.491, 0.242, 10.607], [6.477, 1.127, 7.941], [5.842, 0.15, 9.11], [7.415, 4.471, 14.061], [6.694, 9.621, 10.067], [3.853, 1.779, 15.993], [6.797, 8.0, 7.33], [0.491, 3.967, 9.206], [1.538, 8.068, 5.742], [9.853, 0.628, 8.011], [2.889, 5.972, 6.071], [6.051, 10.086, 5.889], [6.395, 5.154, 15.086], [0.055, 2.507, 9.803], [4.785, 4.361, 5.166], [3.548, 7.921, 13.525], [1.921, 4.351, 9.924], [3.385, 9.417, 14.329], [9.441, 1.367, 9.43], [9.567, 6.902, 5.522], [9.963, 5.195, 9.55], [6.563, 9.223, 11.651], [10.055, 5.272, 12.97], [9.976, 4.324, 5.491], [4.895, 9.647, 8.211], [7.15, 6.618, 8.124], [6.222, 2.207, 5.329], [4.807, 9.681, 15.09], [1.355, 7.063, 10.236], [7.487, 4.775, 5.057], [0.604, 3.731, 7.615], [3.409, 4.463, 6.049], [5.507, 8.925, 6.892], [6.265, 3.812, 5.616], [7.929, 3.201, 13.18], [9.969, 6.177, 14.28], [0.049, 7.833, 7.912], [0.13, 9.194, 12.407], [2.859, 7.511, 6.511], [9.192, 6.115, 11.843], [9.984, 9.557, 5.911], [8.132, 8.967, 12.127], [9.77, 0.587, 6.404], [8.864, 3.621, 21.929], [1.871, 8.872, 21.936], [7.114, 10.286, 22.414], [3.614, 1.226, 23.943], [9.148, 4.971, 18.31], [1.04, 9.772, 16.662], [1.838, 8.82, 19.755], [5.366, 2.373, 23.517], [7.346, 9.126, 15.026], [5.567, 6.887, 18.36], [3.62, 8.917, 23.894], [6.815, 0.571, 18.273], [3.767, 4.777, 20.166], [1.867, 6.15, 22.126], [7.117, 6.476, 23.938], [8.872, 7.493, 18.232], [7.116, 5.035, 22.412], [1.867, 3.622, 21.931], [0.251, 2.471, 19.59], [5.369, 3.619, 21.93], [3.616, 10.285, 22.417], [7.236, 7.5, 20.111], [8.866, 8.87, 21.932], [6.508, 0.284, 14.523], [0.118, 6.476, 23.94], [5.365, 0.898, 22.128], [7.116, 1.227, 23.938], [5.091, 4.02, 17.944], [1.815, 3.697, 19.784], [10.408, 10.279, 20.354], [8.865, 2.373, 23.514], [3.618, 3.668, 23.888], [3.456, 7.567, 19.586], [1.868, 7.621, 23.518], [1.867, 0.9, 22.128], [0.116, 1.228, 23.941], [3.618, 6.474, 23.939], [3.727, 10.069, 20.238], [1.843, 5.227, 18.284], [4.97, 1.501, 18.58], [0.116, 10.287, 22.416], [3.617, 5.035, 22.412], [8.864, 8.773, 19.787], [2.512, 2.57, 18.096], [5.463, 8.456, 19.798], [5.417, 3.273, 19.886], [9.953, 9.245, 15.795], [0.384, 5.054, 20.344], [7.27, 2.167, 19.534], [5.367, 7.622, 23.514], [1.866, 2.373, 23.516], [0.116, 8.918, 23.892], [3.752, 5.918, 18.363], [3.739, 6.592, 16.47], [2.932, 0.065, 13.34], [8.866, 0.897, 22.126], [0.098, 6.256, 18.714], [5.365, 8.87, 21.929], [9.208, 1.512, 19.994], [7.041, 10.053, 20.257], [5.367, 6.147, 22.124], [6.774, 4.79, 20.126], [7.114, 8.919, 23.888], [6.479, 1.558, 16.435], [7.116, 3.67, 23.89], [9.476, 3.728, 12.904], [0.113, 3.669, 23.887], [0.116, 5.037, 22.413], [8.867, 7.622, 23.517], [8.867, 6.149, 22.126], [0.096, 7.697, 20.2], [7.482, 5.949, 18.573], [2.081, 10.457, 18.465], [3.31, 1.054, 19.126], [5.232, 3.999, 15.334], [1.178, 5.269, 12.521], [7.015, 5.842, 16.43], [8.79, 0.157, 18.475], [2.23, 3.983, 15.489], [9.275, 8.236, 14.174], [5.803, 9.378, 18.0], [3.423, 2.292, 20.373], [2.039, 5.699, 11.033], [1.075, 1.217, 16.076], [1.163, 8.099, 17.978], [2.224, 2.466, 16.311], [7.025, 3.08, 11.806], [5.136, 2.762, 16.633], [3.626, 6.115, 11.705], [3.322, 5.621, 14.645], [7.754, 1.79, 13.932], [2.322, 9.002, 15.449], [5.671, 7.84, 16.202], [1.958, 10.168, 11.479]]}, "structure_after_r2SCAN": {"cell_angstrom": [10.5, 10.5, 29.0], "elements": "O O O O O O Si O Si Si Si O O O O O Si Si Si O O O O O O Si Si Si O O O Si O O O O Si O O O O Si O O O O Si Si O O Si Si O O Si O O O O O Si Si Si Si O O O Si O O O Si O O Hf O O Hf Hf Hf O O O Hf O O O O Hf O O O Hf O O Hf O O O O Hf O Hf O O Hf O O O O O O Hf Hf Hf O Hf Hf O O O Hf Hf O Hf O O O Hf O Hf O O O O O O O O Hf Hf O O Hf O Ge O O O O O Gd O O Ge O O Ge O Ge O Gd O O Gd Gd", "tags": "0100011001001011101011011001110111101000011011110111000011000001101010102222111211211221221221212221112212222111221111111222111212112121212222111111111111111111111111", "positions_angstrom": [[2.609, 7.785, 8.095], [5.528, 6.2, 14.329], [5.663, 5.964, 8.312], [4.306, 8.141, 6.146], [8.296, 1.01, 5.983], [9.579, 8.01, 10.175], [9.512, 9.231, 11.213], [8.242, 5.737, 7.307], [5.286, 4.387, 8.245], [9.176, 6.421, 10.27], [10.488, 8.053, 6.26], [6.395, 3.799, 7.236], [6.031, 10.358, 12.608], [2.153, 3.563, 5.526], [3.375, 8.83, 11.104], [1.261, 9.609, 9.538], [6.575, 2.559, 10.342], [8.825, 5.439, 5.82], [1.288, 8.134, 8.971], [3.838, 4.085, 7.583], [5.481, 1.307, 10.203], [5.683, 3.749, 9.676], [0.274, 1.742, 5.816], [8.006, 2.138, 9.622], [5.704, 7.845, 11.807], [6.728, 1.001, 6.313], [0.624, 3.317, 6.061], [4.089, 7.74, 11.997], [7.699, 6.555, 9.637], [9.483, 0.224, 10.593], [6.477, 1.127, 7.941], [5.841, 0.151, 9.103], [7.451, 4.289, 14.131], [6.708, 9.628, 10.041], [3.715, 1.723, 15.918], [6.797, 8.0, 7.33], [0.492, 3.947, 9.209], [1.538, 8.068, 5.742], [9.853, 0.628, 8.011], [2.889, 5.972, 6.071], [6.051, 10.086, 5.889], [6.369, 5.024, 15.051], [0.058, 2.486, 9.797], [4.785, 4.361, 5.166], [3.606, 7.966, 13.57], [1.927, 4.322, 9.925], [3.398, 9.469, 14.347], [9.431, 1.356, 9.429], [9.567, 6.902, 5.522], [9.957, 5.164, 9.555], [6.561, 9.214, 11.622], [10.058, 5.178, 12.955], [9.976, 4.324, 5.491], [4.895, 9.647, 8.211], [7.15, 6.618, 8.124], [6.222, 2.207, 5.329], [4.834, 9.748, 15.064], [1.334, 7.022, 10.199], [7.487, 4.775, 5.057], [0.604, 3.731, 7.615], [3.409, 4.463, 6.049], [5.507, 8.925, 6.892], [6.265, 3.812, 5.616], [7.964, 3.086, 13.165], [9.959, 6.027, 14.294], [0.049, 7.833, 7.912], [0.143, 9.167, 12.363], [2.859, 7.511, 6.511], [9.202, 6.082, 11.852], [9.984, 9.557, 5.911], [8.126, 8.935, 12.074], [9.77, 0.587, 6.404], [8.774, 3.593, 21.81], [1.781, 8.844, 21.817], [7.024, 10.258, 22.295], [3.524, 1.198, 23.824], [9.075, 4.944, 18.232], [0.978, 9.746, 16.602], [1.763, 8.788, 19.659], [5.276, 2.345, 23.398], [7.32, 9.015, 14.949], [5.489, 6.838, 18.282], [3.53, 8.889, 23.775], [6.729, 0.522, 18.203], [3.674, 4.761, 20.069], [1.777, 6.122, 22.007], [7.027, 6.449, 23.819], [8.787, 7.466, 18.138], [7.026, 5.008, 22.294], [1.777, 3.594, 21.813], [0.169, 2.444, 19.551], [5.279, 3.591, 21.811], [3.525, 10.257, 22.299], [7.162, 7.468, 20.014], [8.776, 8.842, 21.813], [6.559, 0.215, 14.489], [0.027, 6.448, 23.822], [5.274, 0.871, 22.01], [7.026, 1.199, 23.82], [4.974, 3.967, 17.868], [1.733, 3.678, 19.688], [10.301, 10.259, 20.25], [8.775, 2.346, 23.395], [3.527, 3.64, 23.769], [3.381, 7.55, 19.478], [1.778, 7.593, 23.399], [1.776, 0.872, 22.009], [0.025, 1.2, 23.822], [3.528, 6.447, 23.82], [3.638, 10.051, 20.136], [1.771, 5.21, 18.196], [4.867, 1.47, 18.43], [0.026, 10.259, 22.298], [3.526, 5.008, 22.294], [8.785, 8.742, 19.684], [2.39, 2.537, 18.02], [5.392, 8.406, 19.704], [5.335, 3.236, 19.792], [9.96, 9.141, 15.676], [0.31, 5.034, 20.238], [7.156, 2.117, 19.455], [5.277, 7.594, 23.395], [1.776, 2.345, 23.397], [0.025, 8.89, 23.773], [3.679, 5.884, 18.284], [3.692, 6.497, 16.371], [2.895, 0.096, 13.364], [8.776, 0.869, 22.007], [0.023, 6.226, 18.615], [5.274, 8.842, 21.811], [9.12, 1.489, 19.906], [6.942, 10.016, 20.152], [5.277, 6.12, 22.005], [6.683, 4.75, 20.024], [7.024, 8.891, 23.77], [6.41, 1.486, 16.343], [7.026, 3.642, 23.772], [9.483, 3.644, 12.822], [0.023, 3.641, 23.769], [0.026, 5.009, 22.295], [8.777, 7.594, 23.398], [8.777, 6.121, 22.008], [0.012, 7.678, 20.094], [7.41, 5.914, 18.494], [1.958, 10.436, 18.403], [3.207, 1.04, 19.036], [5.166, 3.898, 15.274], [1.174, 5.21, 12.493], [6.944, 5.737, 16.399], [8.694, 0.132, 18.375], [2.104, 3.92, 15.38], [9.234, 8.094, 14.093], [5.733, 9.332, 17.925], [3.36, 2.278, 20.282], [2.035, 5.694, 11.022], [0.935, 1.173, 16.012], [1.087, 8.07, 17.897], [2.091, 2.422, 16.231], [6.996, 3.031, 11.827], [5.023, 2.656, 16.586], [3.583, 6.154, 11.748], [3.304, 5.496, 14.534], [7.862, 1.644, 13.861], [2.396, 9.042, 15.518], [5.6, 7.775, 16.1], [1.906, 10.346, 11.474]]}, "run_times": ["melt and quench of 2 cells with the learned potential PET-MAD, 64 runs (166 atoms): 2,104 to 4,694 s each on 4 vCPUs (AMD EPYC, Intel Xeon).", "r²SCAN relaxation in VASP, 128 runs (166 atoms): 551 to 18,823 s each on 16 vCPUs (AMD EPYC, Intel Xeon).", "HSE06 single point in VASP, 4 runs (166 atoms): 1,430 to 2,333 s each on 16 vCPUs (AMD EPYC, Intel Xeon)."]}